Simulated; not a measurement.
{"formula": "Zr2Pd4ZnAl", "space_group": "P-3m1", "property": "optical response and colour of a metal", "method": {"name": "r²SCAN", "program": "dft", "known_error": "In our tests on 21 metals, its reflectance near 633 nm missed the measured one by 4 percentage points in the median, but by 19 to 28 in copper, TiN and AuAl₂, and in an earlier test by 38 in VN."}, "notes": ["The spectrum is that of independent particles, without local fields or spin–orbit coupling. The free electrons' damping isn't calculated, but taken as 0.1 eV. The transitions between bands are smeared by 0.1 eV, and their lifetimes, which would smooth peaks and dips, are left out.", "A reflectance is a flat surface's at normal incidence, and the colour is that of its mirror reflection in daylight. They and ε are means over polarisations. The film is free-standing and has that mean ε, and the sunlight is AM1.5G. The sphere is far smaller than the wavelength, and a value for a range is a mean over photon energy. The dip is the lowest clear local minimum from 390 to 750 nm, and its place is only rough.", "The lowest plasmon is taken as the first energy at which ε₁ rises through zero with an ε₂ under 2, or under 5 if that zero is sharp. The strongest peak of energy loss can lie far higher. Over 8 eV ε₁ often grazes zero, so the plasmon can be many eV wide, and another zero could have counted. Its energy hasn't been tested against measurement."], "values": {"unscreened_plasma_energy_of_free_electrons_eV": 4.49, "least_unscreened_plasma_energy_over_polarisations_eV": 4.0, "polarisation_of_plasmon_and_onset": "across c", "lowest_plasmon_eV": 13.07, "interband_onset_eV": null, "reflectance_percent": {"450 nm": 46, "550 nm": 42, "633 nm": 34, "650 nm": 35}, "permittivity_at_633_nm": {"ε1": 4.5, "ε2": 8.8}, "dip_in_reflectance": {"wavelength_nm": 630, "reflectance_percent": 34}, "interband_ε2": {"0.5 eV": 67, "0.75 eV": 40, "1 eV": 25, "1.25 eV": 17, "1.5 eV": 13, "2 eV": 8.9, "3 eV": 14, "5 eV": 8.5}, "colour_CIELAB": {"L*": 71, "a*": -6, "b*": -6, "C*": 9}, "sunlight_absorbed_by_an_opaque_piece_percent": 45, "daylight_through_a_10_nm_film_percent": 32, "width_of_hyperbolic_range_eV": 0.0, "absorption_of_a_small_sphere_in_water_um2_per_um3": {"400 to 700 nm": 15, "700 to 1350 nm": 8.5}, "mean_interband_ε2_from_800_to_2500_nm": 29}, "structure": {"cell": {"a": 4.282, "c": 8.573}, "sites": [["Zr", "2d", "1/3", "2/3", 0.2493], ["Pd", "2d", "1/3", "2/3", 0.586], ["Pd", "2d", "1/3", "2/3", 0.9128], ["Zn", "1a", 0, 0, 0], ["Al", "1b", 0, 0, 0.5]], "relaxed_in": "r²SCAN", "starting_structure": "a calculated one from the Open Quantum Materials Database"}, "ground_state": {"method": "r²SCAN", "program": "dft", "energy_above_hull_meV_per_atom": 15, "magnetic_order": "none"}, "notes_on_the_results": {"notes": ["The free electrons' plasma energy is 4.49 eV (4.7 across c and 4.0 along c). The plasmon is given for light polarised across c, where the crystal conducts best. That polarisation's ε₁ first rises through zero at 1.84 eV, but with an ε₂ of 8.3 that is too damped to count as a plasmon. The lowest zero that is sharp, or has little loss, is the plasmon at 13.07 eV.", "Up to 8 eV, the mean ε₂ of the transitions between bands has a local peak of 18 at 2.5 eV. For light polarised across c, the ε₂ of the transitions between bands is already over 1 at 0.3 eV, the lowest energy that is looked at, so no onset is given. A clear window, in which it stays under 1 just above the plasmon, is looked for only where the plasmon lies under 5 eV.", "At 633 nm, depending on the polarisation, it reflects 33% across c and 37% along c, a contrast of 3 points by the unrounded values.", "Between 0.5 and 5 eV, a small sphere of it in water absorbs with its most prominent peak at 1.79 eV, where its cross-section for each volume is 18 μm² per μm³ and ε is −1.1 + 8.6i for the polarisation that absorbs most. By 5 eV that cross-section has risen further, to 63. The sphere's plasmon needs ε₁ near −3.5 and a small ε₂.", "From 6.01 eV to 6.74 eV, ε₁ is negative for one polarisation and positive for another, and that is the widest of several such stretches. But to count as hyperbolic it has to be larger in size than ε₂ in both, and no such range is 0.05 eV wide. Within that stretch it comes nearest at 6.60 eV, where ε is −1.6 + 5.4i across c and 0.80 + 6.2i along c."]}, "run_times": {"this_property": ["r²SCAN single point with independent-particle optics (8 atoms, 500 k-points, 128 bands, k·p interpolation between the k-points): 82 s on 4 vCPUs (AMD EPYC)."]}}